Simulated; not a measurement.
{"formula": "CoAl", "space_group": "Pm-3m", "property": "a calculation that gave no result", "of": {"calculation": "a search for hops in a learned potential", "settings": {"ion": "Al", "by": "interstitial"}}, "method": {"name": "a search for hops in a learned potential, for the crystal as relaxed in r²SCAN", "program": "UPET 0.3.1, and the DFT code"}, "notes": ["The remaining notes are on the crystal's structure and ground state.", "r²SCAN can give a metal moments that are too large, or that the real one lacks, and can choose the wrong order."], "caution": "The crystal's structure or ground state is in some doubt; see the notes after the results.", "structure": {"cell": {"a": 2.834}, "sites": [["Co", "1a", 0, 0, 0], ["Al", "1b", 0.5, 0.5, 0.5]], "relaxed_in": "r²SCAN", "starting_structure": "a calculated one from the Materials Project"}, "ground_state": {"method": "r²SCAN", "program": "dft", "energy_above_hull_meV_per_atom": 0, "magnetic_order": "antiferromagnetic"}, "notes_on_the_results": {"notes": ["No barrier is given for interstitial Al, since the search in the learned potential failed to reach the saddle of a hop that may decide the barrier. So DFT had no sound path to calculate. The search ran in the learned potential PET-OMat, in a supercell of 64 atoms that repeats every 9.8 Å, with the crystal's lattice held. The interstitial and its saddles were then relaxed again in a cell of 256 atoms (16.0 Å), whose energies are given. The interstitial is a pair of Al atoms 2.11 Å apart that share one Al site. Energies are counted from the interstitial's lowest form. The lowest hops are one in which 3 atoms move together, by 1.34, 1.06 and 1.06 Å, with its saddle at 0.18 eV in the smaller cell; one in which the interstitial only turns in place, 2 atoms moving by 1.06 and 1.06 Å, at 0.22 eV in the smaller cell; one in which 3 atoms move together, by 1.70, 1.06 and 1.06 Å, at 0.22 eV in the smaller cell. A saddle that is given only for the smaller cell couldn't be followed into the larger. Of 7 candidate hops, 3 were followed to a saddle. As the potential relaxes them, without DFT, the hops that it followed to a saddle cross the crystal in the ab plane at 0.18 eV, which fails a check and may be far off. That figure doesn't count as a value. Halfway along, and roughly relaxed by the potential in the smaller cell, one hop whose saddle wasn't reached lies at 0.18 eV. The search broke down there, so that is no result. Its band had its highest image at 77.13 eV when given up, which is no result either. Every barrier, place, length and energy here, but the perfect crystal's, comes from structures that the learned potential relaxed and DFT didn't. Fixed settings of the search for hops, unless a run says otherwise: BFGS relaxes the defect's forms to 0.015 eV/Å or for 150 steps, whichever comes first. Each hop is first relaxed halfway along, in up to 5 of the roomiest ways past the atoms in between. Only hops that may bear on a barrier, and a few more, get a band, by one of those ways. Another way gets one only if its middle lies below that band's top, so a lower way can be missed. A band starts with 5 to 9 images between its ends, and has springs of 1 eV/Å² and the improved tangent. FIRE moves it to 0.3 eV/Å or for 25 steps, and then, with its top image climbing and looser limits for the others, to 0.04 eV/Å or for 80 steps. A band that passes a resting place is split there. A top image that hasn't settled is then moved on its own, by BFGS. A hop is given up if its ends relax to other places, if over 0.12 eV/Å is left on its top image, or if an atom jumps over 2.2 Å between images. In a larger cell BFGS relaxes each form and saddle to 0.01 eV/Å or for 110 steps, with a saddle kept from moving along its band. Any band still running 120 minutes into the search is stopped, and so is any relaxation at 180 minutes. Within one search, any second potential only recalculates the energies, with no atom moved, and its figures aren't given here.", "The remaining notes are on the crystal's structure and ground state.", "In its magnetic order, a distortion strains the crystal by up to 1.7%, which is averaged out in the structure that is given."]}, "run_times": {"this_calculation": ["The learned potential PET-OMat, relaxations and nudged elastic bands for an interstitial's hops, then single points of the smaller cell in MACE-MPA-0 (65 atoms, at least 3 paths, minima and saddles relaxed again with 257 atoms): 6.2 min on 16 vCPUs (AMD EPYC)."]}}